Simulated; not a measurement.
{"material": "Al on CdTe(110)", "family": "semiconductors under one contact", "design": {"semiconductor": "CdTe", "face": "(110)", "contact": "Al"}, "name": "Al on CdTe(110)", "semiconductor": "CdTe", "semiconductor_face": "(110)", "contact": "Al", "contact_structure": "fcc", "contact_space_group": "Fm-3m", "spin": "none, so any magnetic order is left out", "terminating_element": null, "segregated_element": null, "method": "Periodic cells of alternating semiconductor and contact, each with two interfaces and its own orientation of the contact, which takes the strain. The learned potential PET-MAD chose each cell's endings and arrangement. Our DFT code then relaxed all but the semiconductor's middle in r²SCAN (PAW, 480 eV). A barrier joins r²SCAN's Fermi level to the bulk's HSE06 band edges through the electrostatic potential in that middle, with spin–orbit coupling in the valence edge. It and the interface energy are means of the cell's two interfaces. The interface energy is against the bulk semiconductor and the strained contact, whose strain energy is the learned potential's, at the chemical potentials given, and against the pure element for any added atoms. A relaxation has settled once its forces are under 0.12 eV/Å and the next step promises under 0.03 eV, or once they are under 0.35 eV/Å and two steps have gained under 0.03 eV.", "check_against_measurements": {"summary": "The calculated electron barriers were compared with 84 published values, for cleanly laid metals and a few silicides on 16 semiconductors, and their difference between two semiconductors under one contact was 0.42 eV off (root mean square), or 0.38 eV without two partly finished cases. Diamond, SiC, GaN and ZnO were then set aside, as their barriers had been 0.6 to 1.2 eV off in separate checks of changing the contact, and on the other eleven it was 0.30 eV off, against 0.58 eV for predicting none, with barriers that were 0.16 eV too low on average, and nearly 0.4 eV on ZnS, ZnTe and CdTe. The difference between two contacts on one III–V crystal was worse than predicting none, and so was that between two nitrides or other such compounds on Si or Ge. On Ge, counting a later comparison, six of the seven contacts that were calculated under 0.35 eV measure 0.49 to 0.60. The ordered alloys, InAs, GaSb, AlSb, AlP, BP, BAs, BeTe, CdSe, the polar faces of CdS, compound contacts on any of these but Si and Ge, hole barriers, interface energies and the effect of changing the face are unchecked.", "properties": {"electron barrier": {"bar": "missed, with an error in a change of 0.42 eV, against a bar of 0.40 and 1.50 for predicting no change, once two partly finished cases are counted", "least_change_taken_as_resolved": "0.45 eV"}}, "failed": {"a barrier's change between two contacts on one III–V crystal": "an error in a change of 0.22 eV, against a bar of 0.40 and 0.17 for predicting no change", "a barrier's change between two nitrides or other such compounds on Si or Ge": "an error in a change of 0.36 eV, against a bar of 0.40 and 0.26 for predicting no change"}}, "notes": ["every interface is clean and at 0 K; the search lets the outer 3 to 4 Å of each crystal mix, which for a reactive metal can take up most or all of the contact, as that may be only 11 Å thick", "the search is short and can miss the lowest arrangement, and the barriers have no image lowering or band bending", "the k-mesh is shifted to leave out the zone's centre, so states at a band's very edge aren't sampled; a negative barrier means that the Fermi level lies in the band, and its size is rough", "VASP supplied the band edges' small steps from the k-mesh to the true extrema, and the spin–orbit shift"], "caution": "Some of these results are doubtful; see the notes after them.", "electron_barrier_eV": 0.2, "hole_barrier_eV": 1.04, "hse06_band_gap_eV": 1.24, "interface_energy_J_per_m2": 0.81, "values_are": "means over the cells", "cells_without_a_result": 0, "barrier_standard_error_eV": 0.07, "barrier_standard_error_is": "from the 0.14 eV by which such a contact's cells usually scatter", "chemical_potentials_against_the_elements_eV": {"Cd": -0.57, "Te": -0.57, "Al": 0.0}, "cells": [{"contact_face": "(110)", "contact_strains_percent": [0.6, 0.6], "area_angstrom2": 91.3, "formula": "Al68Cd28Te33", "electron_barrier_eV": 0.2, "hole_barrier_eV": 1.04, "interface_energy_J_per_m2": 0.84, "k_mesh": [4, 2, 1], "largest_force_eV_per_angstrom": 0.087, "relaxation_settled": true, "thickest_mixed_layer_angstrom": 0.3, "contact_atoms": 68, "contact_atoms_over_3.6_angstrom_from_the_semiconductors": 54, "structure_from_the_learned_potential": {"lattice_angstrom": [[4.639, 6.561, 0.0], [-9.278, 6.561, 0.0], [1.06, 1.909, 37.462]], "species": ["Al", "Al", "Al", "Al", "Al", "Al", "Al", "Al", "Al", "Al", "Al", "Al", "Al", "Al", "Al", "Al", "Al", "Al", "Te", "Al", "Al", "Te", "Te", "Te", "Cd", "Te", "Te", "Cd", "Cd", "Te", "Te", "Te", "Cd", "Cd", "Cd", "Te", "Te", "Te", "Cd", "Cd", "Cd", "Te", "Te", "Te", "Cd", "Cd", "Cd", "Te", "Te", "Te", "Cd", "Cd", "Cd", "Te", "Te", "Te", "Cd", "Cd", "Cd", "Te", "Te", "Te", "Cd", "Cd", "Cd", "Te", "Te", "Te", "Cd", "Cd", "Cd", "Cd", "Cd", "Te", "Cd", "Te", "Te", "Te", "Te", "Te", "Cd", "Al", "Al", "Al", "Al", "Al", "Al", "Al", "Al", "Al", "Al", "Al", "Al", "Al", "Al", "Al", "Al", "Al", "Al", "Al", "Al", "Al", "Al", "Al", "Al", "Al", "Al", "Al", "Al", "Al", "Al", "Al", "Al", "Al", "Al", "Al", "Al", "Al", "Al", "Al", "Al", "Al", "Al", "Al", "Al", "Al", "Al", "Al", "Al"], "cartesian_positions_angstrom": [[0.083, 1.491, -15.47], [-4.573, 4.706, -15.423], [-2.267, 3.118, -15.386], [0.102, 6.337, -15.41], [-6.946, 6.377, -15.345], [-2.359, 8.074, -15.284], [-4.568, 9.651, -15.269], [2.377, 4.741, -15.261], [-2.206, 5.64, -14.188], [-0.003, 8.706, -14.124], [2.404, 7.27, -14.064], [0.035, 3.962, -14.02], [-6.863, 8.822, -13.976], [-2.194, 10.56, -13.999], [-4.657, 7.063, -13.956], [-4.638, 12.043, -13.833], [0.137, 1.392, -12.795], [-3.661, 4.07, -12.695], [-5.576, 5.612, -11.715], [-1.736, 2.777, -11.574], [-7.105, 9.577, -11.382], [-4.809, 10.948, -11.331], [0.166, 4.768, -11.285], [-2.294, 8.381, -9.59], [-4.707, 12.922, -9.271], [2.366, 8.167, -9.209], [-7.066, 8.15, -9.139], [-4.502, 6.732, -9.194], [-0.137, 6.742, -9.105], [-4.675, 4.93, -7.011], [-4.58, 11.4, -6.897], [-0.004, 4.945, -6.943], [-2.286, 9.67, -7.082], [-6.957, 9.906, -6.878], [-2.336, 3.349, -6.898], [-2.32, 8.201, -4.639], [-6.959, 8.201, -4.639], [-2.32, 1.64, -4.639], [-4.639, 6.561, -4.639], [-9.278, 6.561, -4.639], [0.0, 6.561, -4.639], [-4.639, 4.92, -2.32], [-4.639, 11.481, -2.32], [0.0, 4.92, -2.32], [-2.32, 9.841, -2.32], [-6.959, 9.841, -2.32], [-2.32, 3.28, -2.32], [-2.32, 8.201, 0.0], [-6.959, 8.201, 0.0], [-2.32, 1.64, 0.0], [-4.639, 6.561, 0.0], [-9.278, 6.561, 0.0], [0.0, 6.561, 0.0], [-4.639, 4.92, 2.32], [-4.639, 11.481, 2.32], [0.0, 4.92, 2.32], [-2.32, 9.841, 2.32], [-6.959, 9.841, 2.32], [-2.32, 3.28, 2.32], [-2.32, 8.201, 4.639], [-6.959, 8.201, 4.639], [-2.32, 1.64, 4.639], [-4.639, 6.561, 4.639], [-9.278, 6.561, 4.639], [0.0, 6.561, 4.639], [-4.707, 4.946, 6.962], [-4.532, 11.423, 6.928], [-0.032, 4.88, 6.933], [-2.254, 9.64, 7.1], [-6.928, 9.913, 6.91], [-2.397, 3.343, 6.878], [0.035, 0.158, 9.024], [-4.472, 6.703, 9.155], [2.216, 8.072, 9.05], [-0.182, 6.518, 9.22], [-6.892, 8.305, 9.331], [-2.26, 8.343, 9.608], [0.018, 4.479, 11.398], [-4.54, 4.946, 11.456], [-5.059, 11.743, 11.453], [-2.472, 2.868, 11.499], [-6.862, 9.701, 11.657], [-3.633, 6.511, 13.558], [-1.138, 10.039, 13.591], [3.383, 6.624, 13.685], [-5.92, 8.29, 13.691], [-3.489, 11.46, 13.715], [1.125, 8.256, 13.698], [-1.175, 5.062, 13.772], [-1.252, 7.518, 14.854], [-3.53, 9.019, 14.869], [-8.237, 7.405, 14.967], [-1.169, 2.557, 14.976], [-5.881, 5.847, 15.015], [1.146, 5.808, 15.036], [-3.513, 4.174, 15.036], [-5.851, 10.748, 15.052], [1.105, 3.332, 16.333], [-3.517, 6.649, 16.427], [-1.242, 9.925, 16.44], [1.126, 8.27, 16.412], [-5.855, 8.296, 16.435], [-3.543, 11.553, 16.475], [-1.19, 5.022, 16.499], [3.435, 6.65, 16.548], [-3.543, 9.096, 17.812], [-5.847, 5.843, 17.816], [-5.85, 10.738, 17.832], [-8.154, 7.466, 17.823], [1.106, 5.832, 17.826], [-1.22, 2.55, 17.804], [-1.206, 7.487, 17.777], [-3.547, 4.177, 17.805], [-5.86, 8.298, 19.28], [-3.533, 11.579, 19.256], [1.112, 3.359, 19.165], [3.434, 6.654, 19.326], [-1.239, 5.008, 19.262], [1.113, 8.294, 19.249], [-3.546, 6.647, 19.243], [-1.212, 9.942, 19.276], [-8.176, 7.475, 20.679], [-5.823, 10.778, 20.663], [-1.192, 2.555, 20.616], [1.104, 5.796, 20.597], [-3.553, 4.184, 20.629], [-1.221, 7.486, 20.586], [-5.872, 5.83, 20.632], [-3.545, 9.122, 20.632]]}, "structure_relaxed_in_r2scan": {"lattice_angstrom": [[4.639, 6.561, 0.0], [-9.278, 6.561, 0.0], [1.044, 1.955, 37.548]], "species": ["Al", "Al", "Al", "Al", "Al", "Al", "Al", "Al", "Al", "Al", "Al", "Al", "Al", "Al", "Al", "Al", "Al", "Al", "Te", "Al", "Al", "Te", "Te", "Te", "Cd", "Te", "Te", "Cd", "Cd", "Te", "Te", "Te", "Cd", "Cd", "Cd", "Te", "Te", "Te", "Cd", "Cd", "Cd", "Te", "Te", "Te", "Cd", "Cd", "Cd", "Te", "Te", "Te", "Cd", "Cd", "Cd", "Te", "Te", "Te", "Cd", "Cd", "Cd", "Te", "Te", "Te", "Cd", "Cd", "Cd", "Te", "Te", "Te", "Cd", "Cd", "Cd", "Cd", "Cd", "Te", "Cd", "Te", "Te", "Te", "Te", "Te", "Cd", "Al", "Al", "Al", "Al", "Al", "Al", "Al", "Al", "Al", "Al", "Al", "Al", "Al", "Al", "Al", "Al", "Al", "Al", "Al", "Al", "Al", "Al", "Al", "Al", "Al", "Al", "Al", "Al", "Al", "Al", "Al", "Al", "Al", "Al", "Al", "Al", "Al", "Al", "Al", "Al", "Al", "Al", "Al", "Al", "Al", "Al", "Al", "Al"], "cartesian_positions_angstrom": [[0.072, 1.417, -15.478], [-4.566, 4.683, -15.404], [-2.239, 3.051, -15.407], [0.072, 6.31, -15.448], [-6.925, 6.32, -15.323], [-2.351, 7.996, -15.31], [-4.586, 9.577, -15.304], [2.379, 4.678, -15.309], [-2.202, 5.576, -14.185], [-0.002, 8.685, -14.139], [2.352, 7.171, -14.084], [0.039, 3.922, -14.049], [-6.918, 8.787, -13.98], [-2.227, 10.441, -14.041], [-4.639, 7.053, -13.942], [-4.625, 11.991, -13.863], [0.038, 1.363, -12.796], [-3.735, 4.096, -12.685], [-5.532, 5.71, -11.681], [-1.76, 2.822, -11.58], [-7.068, 9.603, -11.419], [-4.787, 10.999, -11.325], [0.167, 4.761, -11.289], [-2.271, 8.399, -9.571], [-4.694, 12.966, -9.265], [2.371, 8.198, -9.206], [-7.05, 8.185, -9.153], [-4.485, 6.751, -9.186], [-0.104, 6.75, -9.124], [-4.664, 4.947, -6.994], [-4.584, 11.418, -6.898], [-0.004, 4.958, -6.939], [-2.281, 9.699, -7.08], [-6.962, 9.909, -6.899], [-2.334, 3.353, -6.906], [-2.32, 8.201, -4.639], [-6.959, 8.201, -4.639], [-2.32, 1.64, -4.639], [-4.639, 6.561, -4.639], [-9.278, 6.561, -4.639], [0.0, 6.561, -4.639], [-4.639, 4.92, -2.32], [-4.639, 11.481, -2.32], [0.0, 4.92, -2.32], [-2.32, 9.841, -2.32], [-6.959, 9.841, -2.32], [-2.32, 3.28, -2.32], [-2.32, 8.201, 0.0], [-6.959, 8.201, 0.0], [-2.32, 1.64, 0.0], [-4.639, 6.561, 0.0], [-9.278, 6.561, 0.0], [0.0, 6.561, 0.0], [-4.639, 4.92, 2.32], [-4.639, 11.481, 2.32], [0.0, 4.92, 2.32], [-2.32, 9.841, 2.32], [-6.959, 9.841, 2.32], [-2.32, 3.28, 2.32], [-2.32, 8.201, 4.639], [-6.959, 8.201, 4.639], [-2.32, 1.64, 4.639], [-4.639, 6.561, 4.639], [-9.278, 6.561, 4.639], [0.0, 6.561, 4.639], [-4.703, 4.961, 6.964], [-4.541, 11.414, 6.898], [-0.034, 4.89, 6.924], [-2.251, 9.653, 7.105], [-6.94, 9.905, 6.923], [-2.4, 3.352, 6.885], [0.038, 0.142, 9.006], [-4.48, 6.715, 9.179], [2.221, 8.071, 9.025], [-0.187, 6.53, 9.224], [-6.901, 8.306, 9.314], [-2.263, 8.359, 9.6], [0.044, 4.473, 11.379], [-4.518, 4.982, 11.48], [-5.016, 11.705, 11.407], [-2.473, 2.862, 11.475], [-6.856, 9.688, 11.663], [-3.609, 6.502, 13.597], [-1.146, 10.028, 13.615], [3.411, 6.579, 13.664], [-5.902, 8.276, 13.685], [-3.495, 11.484, 13.72], [1.145, 8.236, 13.662], [-1.174, 5.028, 13.748], [-1.228, 7.487, 14.861], [-3.515, 9.022, 14.868], [-8.233, 7.429, 14.952], [-1.177, 2.542, 14.981], [-5.876, 5.827, 15.037], [1.15, 5.819, 15.003], [-3.52, 4.161, 15.046], [-5.85, 10.728, 15.03], [1.099, 3.345, 16.336], [-3.522, 6.644, 16.431], [-1.232, 9.918, 16.455], [1.138, 8.265, 16.396], [-5.876, 8.292, 16.442], [-3.541, 11.534, 16.478], [-1.186, 5.012, 16.486], [3.42, 6.644, 16.521], [-3.558, 9.101, 17.856], [-5.832, 5.836, 17.843], [-5.869, 10.734, 17.843], [-8.159, 7.475, 17.847], [1.109, 5.819, 17.837], [-1.216, 2.541, 17.828], [-1.206, 7.468, 17.808], [-3.553, 4.168, 17.821], [-5.854, 8.297, 19.36], [-3.548, 11.571, 19.292], [1.106, 3.359, 19.225], [3.425, 6.635, 19.36], [-1.24, 4.993, 19.294], [1.102, 8.282, 19.266], [-3.562, 6.643, 19.321], [-1.195, 9.939, 19.313], [-8.175, 7.465, 20.764], [-5.858, 10.763, 20.732], [-1.207, 2.532, 20.675], [1.086, 5.801, 20.661], [-3.551, 4.179, 20.698], [-1.236, 7.475, 20.642], [-5.87, 5.82, 20.711], [-3.554, 9.123, 20.725]]}}, {"contact_face": "(100)", "contact_strains_percent": [0.6, -5.1], "area_angstrom2": 91.3, "formula": "Al80Cd27Te34", "electron_barrier_eV": 0.29, "hole_barrier_eV": 0.95, "interface_energy_J_per_m2": 0.8, "rough_electron_barriers_at_the_semiconductors_upper_and_lower_faces_from_the_field_in_its_middle_eV": [0.04, 0.55], "k_mesh": [4, 2, 1], "largest_force_eV_per_angstrom": 0.039, "relaxation_settled": true, "thickest_mixed_layer_angstrom": 1.3, "contact_atoms": 80, "contact_atoms_over_3.6_angstrom_from_the_semiconductors": 59, "structure_from_the_learned_potential": {"lattice_angstrom": [[4.639, 6.561, 0.0], [-9.278, 6.561, 0.0], [-0.506, -2.072, 38.927]], "species": ["Al", "Al", "Al", "Al", "Al", "Al", "Al", "Al", "Al", "Al", "Al", "Al", "Al", "Al", "Al", "Al", "Al", "Al", "Al", "Te", "Al", "Te", "Te", "Te", "Te", "Te", "Cd", "Cd", "Te", "Cd", "Te", "Te", "Te", "Cd", "Cd", "Cd", "Te", "Te", "Te", "Cd", "Cd", "Cd", "Te", "Te", "Te", "Cd", "Cd", "Cd", "Te", "Te", "Te", "Cd", "Cd", "Cd", "Te", "Te", "Te", "Cd", "Cd", "Cd", "Te", "Te", "Te", "Cd", "Cd", "Cd", "Te", "Te", "Te", "Cd", "Cd", "Cd", "Cd", "Cd", "Te", "Te", "Cd", "Te", "Te", "Te", "Al", "Al", "Te", "Al", "Al", "Al", "Al", "Al", "Al", "Al", "Al", "Al", "Al", "Al", "Al", "Al", "Al", "Al", "Al", "Al", "Al", "Al", "Al", "Al", "Al", "Al", "Al", "Al", "Al", "Al", "Al", "Al", "Al", "Al", "Al", "Al", "Al", "Al", "Al", "Al", "Al", "Al", "Al", "Al", "Al", "Al", "Al", "Al", "Al", "Al", "Al", "Al", "Al", "Al", "Al", "Al", "Al", "Al", "Al", "Al", "Al"], "cartesian_positions_angstrom": [[-1.658, 9.42, -15.375], [-7.192, 8.298, -15.368], [-0.893, 3.868, -15.353], [1.344, 7.14, -15.337], [-4.023, 6.025, -15.327], [-3.599, 3.343, -15.341], [-6.732, 5.544, -15.313], [-4.768, 11.503, -15.274], [1.783, 4.473, -15.237], [-4.411, 8.755, -15.228], [-0.608, 1.106, -15.249], [-1.353, 6.588, -15.177], [-8.306, 6.614, -13.298], [-2.212, 2.154, -13.288], [-5.522, 7.033, -13.284], [-5.882, 10.003, -13.243], [0.474, 2.957, -13.215], [-2.364, 4.914, -13.175], [0.273, 7.223, -12.93], [-2.05, 8.541, -12.89], [-7.114, 8.349, -11.666], [-4.54, 5.151, -11.65], [-0.188, 5.079, -11.453], [-4.428, 11.419, -11.484], [-2.354, 1.827, -9.56], [-2.292, 8.437, -9.366], [4.345, 6.559, -9.187], [-4.342, 6.574, -9.168], [-6.97, 7.962, -9.099], [-0.02, 6.86, -8.995], [-4.595, 4.889, -6.923], [-4.658, 11.457, -6.927], [-0.045, 4.912, -6.954], [-2.299, 9.829, -6.958], [-6.992, 9.906, -6.911], [-2.325, 3.159, -7.058], [-2.32, 8.201, -4.639], [-6.959, 8.201, -4.639], [-2.32, 1.64, -4.639], [-4.639, 6.561, -4.639], [-9.278, 6.561, -4.639], [0.0, 6.561, -4.639], [-4.639, 4.92, -2.32], [-4.639, 11.481, -2.32], [0.0, 4.92, -2.32], [-2.32, 9.841, -2.32], [-6.959, 9.841, -2.32], [-2.32, 3.28, -2.32], [-2.32, 8.201, 0.0], [-6.959, 8.201, 0.0], [-2.32, 1.64, 0.0], [-4.639, 6.561, 0.0], [-9.278, 6.561, 0.0], [0.0, 6.561, 0.0], [-4.639, 4.92, 2.32], [-4.639, 11.481, 2.32], [0.0, 4.92, 2.32], [-2.32, 9.841, 2.32], [-6.959, 9.841, 2.32], [-2.32, 3.28, 2.32], [-2.32, 8.201, 4.639], [-6.959, 8.201, 4.639], [-2.32, 1.64, 4.639], [-4.639, 6.561, 4.639], [-9.278, 6.561, 4.639], [0.0, 6.561, 4.639], [-4.629, 4.97, 6.994], [-4.649, 11.367, 6.87], [-0.011, 4.957, 7.001], [-2.273, 9.804, 6.936], [-7.019, 9.827, 6.952], [-2.323, 3.337, 6.917], [-0.148, 6.862, 9.058], [-4.441, 6.762, 9.225], [2.485, 8.038, 9.196], [-7.002, 8.153, 9.301], [-4.5, 12.789, 9.259], [-2.325, 8.552, 9.425], [-4.437, 4.756, 11.332], [-4.184, 11.156, 11.697], [1.31, 2.272, 11.733], [-1.409, 1.866, 11.724], [-0.479, 6.148, 11.87], [-2.989, 6.036, 13.229], [-0.336, 3.818, 13.283], [-6.388, 4.892, 13.26], [0.158, 0.264, 13.268], [-3.781, 8.627, 13.327], [2.605, 4.027, 13.324], [-3.084, 3.025, 13.389], [1.921, 6.707, 13.388], [-1.067, 8.658, 13.429], [-6.38, 7.669, 13.462], [1.239, 2.339, 15.301], [-1.4, 1.802, 15.348], [-1.901, 4.584, 15.385], [-4.84, 6.669, 15.406], [-4.621, 3.991, 15.395], [-5.33, 9.44, 15.41], [0.841, 5.072, 15.42], [-2.672, 9.998, 15.43], [3.598, 5.599, 15.424], [0.526, 7.794, 15.455], [-7.617, 6.141, 15.448], [-2.164, 7.295, 15.513], [2.07, 6.708, 17.463], [-0.314, 3.441, 17.44], [-3.006, 2.887, 17.418], [-1.071, 8.934, 17.489], [-0.647, 6.178, 17.491], [-3.365, 5.612, 17.505], [-6.088, 5.097, 17.49], [-4.169, 11.075, 17.476], [-3.771, 8.349, 17.495], [-6.46, 7.82, 17.441], [0.127, 0.703, 17.45], [2.392, 3.974, 17.447], [0.49, 7.803, 19.506], [-1.82, 4.542, 19.534], [-4.524, 3.984, 19.52], [-2.615, 10.006, 19.534], [-2.222, 7.271, 19.542], [-4.92, 6.72, 19.55], [-7.62, 6.176, 19.534], [3.593, 5.627, 19.512], [-5.331, 9.454, 19.519], [1.249, 2.337, 19.504], [-1.46, 1.806, 19.482], [0.897, 5.063, 19.519], [-1.048, 8.934, 21.542], [-3.347, 5.621, 21.655], [-6.059, 5.096, 21.577], [-4.141, 11.098, 21.578], [-3.784, 8.36, 21.59], [-6.484, 7.828, 21.605], [0.08, 0.714, 21.538], [2.04, 6.712, 21.537], [2.448, 3.992, 21.603], [-0.281, 3.441, 21.578], [-2.974, 2.888, 21.542], [-0.659, 6.172, 21.587]]}, "structure_relaxed_in_r2scan": {"lattice_angstrom": [[4.639, 6.561, 0.0], [-9.278, 6.561, 0.0], [-0.515, -2.092, 39.141]], "species": ["Al", "Al", "Al", "Al", "Al", "Al", "Al", "Al", "Al", "Al", "Al", "Al", "Al", "Al", "Al", "Al", "Al", "Al", "Al", "Te", "Al", "Te", "Te", "Te", "Te", "Te", "Cd", "Cd", "Te", "Cd", "Te", "Te", "Te", "Cd", "Cd", "Cd", "Te", "Te", "Te", "Cd", "Cd", "Cd", "Te", "Te", "Te", "Cd", "Cd", "Cd", "Te", "Te", "Te", "Cd", "Cd", "Cd", "Te", "Te", "Te", "Cd", "Cd", "Cd", "Te", "Te", "Te", "Cd", "Cd", "Cd", "Te", "Te", "Te", "Cd", "Cd", "Cd", "Cd", "Cd", "Te", "Te", "Cd", "Te", "Te", "Te", "Al", "Al", "Te", "Al", "Al", "Al", "Al", "Al", "Al", "Al", "Al", "Al", "Al", "Al", "Al", "Al", "Al", "Al", "Al", "Al", "Al", "Al", "Al", "Al", "Al", "Al", "Al", "Al", "Al", "Al", "Al", "Al", "Al", "Al", "Al", "Al", "Al", "Al", "Al", "Al", "Al", "Al", "Al", "Al", "Al", "Al", "Al", "Al", "Al", "Al", "Al", "Al", "Al", "Al", "Al", "Al", "Al", "Al", "Al", "Al", "Al"], "cartesian_positions_angstrom": [[-1.702, 9.443, -15.387], [-7.178, 8.289, -15.407], [-0.912, 3.873, -15.366], [1.376, 7.163, -15.372], [-4.043, 6.034, -15.355], [-3.618, 3.359, -15.395], [-6.745, 5.552, -15.358], [-4.782, 11.503, -15.314], [1.778, 4.475, -15.267], [-4.454, 8.762, -15.297], [-0.565, 1.113, -15.335], [-1.33, 6.596, -15.133], [-8.345, 6.666, -13.298], [-2.151, 2.152, -13.385], [-5.554, 7.032, -13.306], [-5.882, 9.97, -13.261], [0.524, 2.995, -13.231], [-2.393, 4.909, -13.175], [0.407, 7.169, -12.915], [-1.92, 8.452, -12.936], [-7.103, 8.344, -11.643], [-4.568, 5.159, -11.658], [-0.217, 5.073, -11.448], [-4.451, 11.43, -11.528], [-2.354, 1.82, -9.514], [-2.307, 8.443, -9.355], [4.333, 6.539, -9.19], [-4.354, 6.581, -9.173], [-6.991, 7.94, -9.084], [-0.034, 6.889, -8.959], [-4.6, 4.895, -6.915], [-4.661, 11.452, -6.917], [-0.041, 4.913, -6.943], [-2.302, 9.834, -6.96], [-6.994, 9.896, -6.932], [-2.33, 3.176, -7.048], [-2.32, 8.201, -4.639], [-6.959, 8.201, -4.639], [-2.32, 1.64, -4.639], [-4.639, 6.561, -4.639], [-9.278, 6.561, -4.639], [0.0, 6.561, -4.639], [-4.639, 4.92, -2.32], [-4.639, 11.481, -2.32], [0.0, 4.92, -2.32], [-2.32, 9.841, -2.32], [-6.959, 9.841, -2.32], [-2.32, 3.28, -2.32], [-2.32, 8.201, 0.0], [-6.959, 8.201, 0.0], [-2.32, 1.64, 0.0], [-4.639, 6.561, 0.0], [-9.278, 6.561, 0.0], [0.0, 6.561, 0.0], [-4.639, 4.92, 2.32], [-4.639, 11.481, 2.32], [0.0, 4.92, 2.32], [-2.32, 9.841, 2.32], [-6.959, 9.841, 2.32], [-2.32, 3.28, 2.32], [-2.32, 8.201, 4.639], [-6.959, 8.201, 4.639], [-2.32, 1.64, 4.639], [-4.639, 6.561, 4.639], [-9.278, 6.561, 4.639], [0.0, 6.561, 4.639], [-4.63, 4.962, 6.97], [-4.657, 11.354, 6.83], [-0.015, 4.974, 7.004], [-2.279, 9.808, 6.937], [-7.039, 9.837, 6.94], [-2.314, 3.339, 6.916], [-0.148, 6.856, 9.101], [-4.451, 6.759, 9.196], [2.487, 8.025, 9.155], [-7.019, 8.133, 9.242], [-4.516, 12.777, 9.209], [-2.34, 8.548, 9.401], [-4.482, 4.712, 11.254], [-4.222, 11.2, 11.641], [1.303, 2.312, 11.643], [-1.387, 1.875, 11.671], [-0.501, 6.163, 11.899], [-3.118, 5.871, 13.267], [-0.31, 3.779, 13.262], [-6.365, 4.934, 13.222], [0.2, 0.314, 13.197], [-3.764, 8.528, 13.322], [2.622, 4.036, 13.22], [-3.036, 2.982, 13.363], [1.946, 6.69, 13.3], [-1.052, 8.642, 13.351], [-6.389, 7.726, 13.372], [1.252, 2.355, 15.284], [-1.378, 1.796, 15.322], [-1.876, 4.555, 15.358], [-4.857, 6.691, 15.36], [-4.595, 4.017, 15.348], [-5.334, 9.432, 15.345], [0.853, 5.093, 15.395], [-2.66, 10.026, 15.374], [3.626, 5.604, 15.39], [0.558, 7.81, 15.403], [-7.607, 6.177, 15.401], [-2.151, 7.282, 15.452], [2.063, 6.724, 17.477], [-0.298, 3.449, 17.459], [-2.987, 2.894, 17.422], [-1.063, 8.934, 17.478], [-0.66, 6.19, 17.521], [-3.368, 5.618, 17.498], [-6.079, 5.09, 17.494], [-4.163, 11.086, 17.49], [-3.767, 8.347, 17.499], [-6.46, 7.821, 17.456], [0.129, 0.716, 17.466], [2.406, 3.982, 17.456], [0.475, 7.816, 19.575], [-1.824, 4.537, 19.604], [-4.518, 3.997, 19.612], [-2.606, 10.006, 19.609], [-2.216, 7.265, 19.636], [-4.908, 6.714, 19.644], [-7.611, 6.197, 19.594], [3.601, 5.638, 19.583], [-5.325, 9.443, 19.585], [1.251, 2.34, 19.593], [-1.467, 1.802, 19.574], [0.901, 5.084, 19.594], [-1.08, 8.936, 21.685], [-3.344, 5.599, 21.835], [-6.073, 5.098, 21.708], [-4.138, 11.09, 21.694], [-3.793, 8.349, 21.728], [-6.492, 7.835, 21.747], [0.084, 0.708, 21.697], [2.039, 6.711, 21.66], [2.426, 3.982, 21.749], [-0.297, 3.437, 21.725], [-2.998, 2.866, 21.699], [-0.664, 6.172, 21.764]]}}, {"contact_face": "(311)", "contact_strains_percent": [4.5, -5.5], "area_angstrom2": 91.3, "formula": "Al75Cd27Te33", "electron_barrier_eV": 0.19, "hole_barrier_eV": 1.06, "interface_energy_J_per_m2": 0.8, "k_mesh": [4, 2, 1], "largest_force_eV_per_angstrom": 0.068, "relaxation_settled": true, "thickest_mixed_layer_angstrom": 0.0, "contact_atoms": 75, "contact_atoms_over_3.6_angstrom_from_the_semiconductors": 56, "structure_from_the_learned_potential": {"lattice_angstrom": [[4.639, 6.561, 0.0], [-9.278, 6.561, 0.0], [4.902, -1.653, 37.568]], "species": ["Al", "Al", "Al", "Al", "Al", "Al", "Al", "Al", "Al", "Al", "Al", "Al", "Al", "Al", "Al", "Al", "Al", "Al", "Al", "Al", "Te", "Te", "Te", "Te", "Te", "Te", "Cd", "Cd", "Cd", "Te", "Te", "Te", "Cd", "Cd", "Cd", "Te", "Te", "Te", "Cd", "Cd", "Cd", "Te", "Te", "Te", "Cd", "Cd", "Cd", "Te", "Te", "Te", "Cd", "Cd", "Cd", "Te", "Te", "Te", "Cd", "Cd", "Cd", "Te", "Te", "Te", "Cd", "Cd", "Cd", "Te", "Te", "Te", "Cd", "Cd", "Cd", "Cd", "Cd", "Te", "Cd", "Te", "Te", "Te", "Te", "Te", "Al", "Al", "Al", "Al", "Al", "Al", "Al", "Al", "Al", "Al", "Al", "Al", "Al", "Al", "Al", "Al", "Al", "Al", "Al", "Al", "Al", "Al", "Al", "Al", "Al", "Al", "Al", "Al", "Al", "Al", "Al", "Al", "Al", "Al", "Al", "Al", "Al", "Al", "Al", "Al", "Al", "Al", "Al", "Al", "Al", "Al", "Al", "Al", "Al", "Al", "Al", "Al", "Al", "Al", "Al"], "cartesian_positions_angstrom": [[4.162, 6.708, -15.313], [-0.449, 5.801, -15.258], [-5.089, 7.722, -15.267], [-5.145, 10.487, -15.184], [-0.485, 3.018, -15.172], [-0.476, 8.661, -15.142], [-5.175, 4.879, -15.16], [-2.982, 6.152, -14.088], [1.714, 7.051, -14.026], [-3.052, 3.36, -13.985], [-7.702, 7.998, -13.993], [-3.028, 8.991, -13.964], [-3.118, 11.785, -13.901], [1.623, 4.208, -13.878], [-5.579, 6.453, -12.919], [-0.735, 6.855, -12.79], [-5.596, 9.167, -12.758], [-0.576, 0.432, -12.691], [-1.633, 2.65, -11.88], [-1.631, 9.072, -11.735], [0.156, 4.652, -11.397], [-4.47, 11.357, -11.345], [-4.589, 4.588, -11.231], [-6.946, 8.362, -9.557], [-2.333, 1.689, -9.369], [-2.388, 8.124, -9.296], [-0.002, 6.535, -9.168], [-4.871, 6.568, -9.108], [0.095, 0.145, -9.1], [-4.64, 4.864, -6.895], [-4.649, 11.462, -6.938], [0.06, 4.862, -6.915], [-2.338, 9.829, -6.958], [-6.916, 9.709, -7.055], [-2.284, 3.278, -6.959], [-2.32, 8.201, -4.639], [-6.959, 8.201, -4.639], [-2.32, 1.64, -4.639], [-4.639, 6.561, -4.639], [-9.278, 6.561, -4.639], [0.0, 6.561, -4.639], [-4.639, 4.92, -2.32], [-4.639, 11.481, -2.32], [0.0, 4.92, -2.32], [-2.32, 9.841, -2.32], [-6.959, 9.841, -2.32], [-2.32, 3.28, -2.32], [-2.32, 8.201, 0.0], [-6.959, 8.201, 0.0], [-2.32, 1.64, 0.0], [-4.639, 6.561, 0.0], [-9.278, 6.561, 0.0], [0.0, 6.561, 0.0], [-4.639, 4.92, 2.32], [-4.639, 11.481, 2.32], [0.0, 4.92, 2.32], [-2.32, 9.841, 2.32], [-6.959, 9.841, 2.32], [-2.32, 3.28, 2.32], [-2.32, 8.201, 4.639], [-6.959, 8.201, 4.639], [-2.32, 1.64, 4.639], [-4.639, 6.561, 4.639], [-9.278, 6.561, 4.639], [0.0, 6.561, 4.639], [-4.605, 4.952, 6.986], [-4.659, 11.479, 6.929], [-0.006, 4.78, 6.853], [-2.289, 9.938, 6.861], [-6.93, 9.737, 7.035], [-2.366, 3.163, 7.073], [0.057, 0.171, 9.086], [0.163, 6.536, 9.009], [-2.273, 8.098, 9.065], [-4.782, 6.632, 9.302], [-6.971, 8.387, 9.568], [-2.321, 1.662, 9.555], [-4.269, 11.215, 11.181], [-0.31, 4.65, 11.201], [-4.607, 4.55, 11.318], [-2.188, 9.526, 11.314], [1.428, 2.784, 12.503], [1.416, 8.624, 12.517], [-7.925, 6.639, 12.769], [-3.299, 7.529, 12.766], [1.419, 5.898, 12.805], [-5.773, 10.744, 13.595], [-5.758, 7.927, 13.757], [-5.796, 5.126, 13.786], [-1.151, 8.822, 13.794], [-1.289, 6.016, 13.809], [-1.189, 3.211, 13.831], [3.524, 7.036, 13.862], [-3.7, 3.478, 15.026], [0.962, 4.406, 15.033], [-3.666, 9.131, 15.038], [-3.7, 11.88, 15.078], [0.87, 7.23, 15.065], [0.97, 1.653, 15.098], [-3.735, 6.239, 15.122], [-6.175, 9.44, 16.206], [3.063, 5.654, 16.246], [-1.567, 1.897, 16.262], [-1.572, 7.524, 16.261], [-1.567, 4.703, 16.237], [-1.566, 10.354, 16.248], [-6.224, 6.607, 16.268], [-4.084, 10.584, 17.508], [-8.73, 6.829, 17.497], [0.569, 3.087, 17.491], [0.567, 8.724, 17.476], [0.554, 5.894, 17.482], [-4.078, 4.953, 17.517], [-4.074, 7.776, 17.464], [-6.6, 5.243, 18.72], [-6.595, 8.065, 18.657], [2.677, 4.317, 18.703], [-1.939, 3.376, 18.695], [2.679, 7.129, 18.689], [-1.954, 6.183, 18.705], [-1.955, 8.991, 18.682], [-4.489, 6.455, 19.919], [-4.486, 9.234, 19.92], [-4.466, 12.067, 19.937], [0.174, 4.557, 19.949], [0.167, 1.742, 19.941], [0.175, 7.386, 19.915], [-4.469, 3.61, 19.912], [-2.355, 7.649, 21.112], [-2.357, 10.44, 21.139], [-6.989, 6.742, 21.157], [2.323, 5.808, 21.126], [-6.991, 9.545, 21.133], [-2.347, 2.042, 21.153], [-2.344, 4.84, 21.128]]}, "structure_relaxed_in_r2scan": {"lattice_angstrom": [[4.639, 6.561, 0.0], [-9.278, 6.561, 0.0], [4.792, -1.671, 37.68]], "species": ["Al", "Al", "Al", "Al", "Al", "Al", "Al", "Al", "Al", "Al", "Al", "Al", "Al", "Al", "Al", "Al", "Al", "Al", "Al", "Al", "Te", "Te", "Te", "Te", "Te", "Te", "Cd", "Cd", "Cd", "Te", "Te", "Te", "Cd", "Cd", "Cd", "Te", "Te", "Te", "Cd", "Cd", "Cd", "Te", "Te", "Te", "Cd", "Cd", "Cd", "Te", "Te", "Te", "Cd", "Cd", "Cd", "Te", "Te", "Te", "Cd", "Cd", "Cd", "Te", "Te", "Te", "Cd", "Cd", "Cd", "Te", "Te", "Te", "Cd", "Cd", "Cd", "Cd", "Cd", "Te", "Cd", "Te", "Te", "Te", "Te", "Te", "Al", "Al", "Al", "Al", "Al", "Al", "Al", "Al", "Al", "Al", "Al", "Al", "Al", "Al", "Al", "Al", "Al", "Al", "Al", "Al", "Al", "Al", "Al", "Al", "Al", "Al", "Al", "Al", "Al", "Al", "Al", "Al", "Al", "Al", "Al", "Al", "Al", "Al", "Al", "Al", "Al", "Al", "Al", "Al", "Al", "Al", "Al", "Al", "Al", "Al", "Al", "Al", "Al", "Al", "Al"], "cartesian_positions_angstrom": [[4.198, 6.723, -15.334], [-0.411, 5.778, -15.264], [-5.08, 7.727, -15.29], [-5.094, 10.487, -15.227], [-0.445, 2.975, -15.187], [-0.465, 8.655, -15.168], [-5.152, 4.872, -15.153], [-2.976, 6.148, -14.154], [1.729, 7.042, -14.065], [-2.991, 3.347, -14.052], [-7.667, 7.983, -13.99], [-3.009, 8.98, -13.999], [-3.096, 11.782, -13.895], [1.646, 4.186, -13.908], [-5.526, 6.471, -12.895], [-0.743, 6.884, -12.802], [-5.571, 9.18, -12.784], [-0.582, 0.41, -12.694], [-1.687, 2.626, -11.879], [-1.706, 9.08, -11.707], [0.096, 4.656, -11.415], [-4.485, 11.355, -11.337], [-4.69, 4.569, -11.177], [-6.983, 8.373, -9.502], [-2.362, 1.679, -9.364], [-2.425, 8.098, -9.283], [-0.034, 6.52, -9.186], [-4.923, 6.558, -9.099], [0.069, 0.158, -9.088], [-4.659, 4.864, -6.876], [-4.666, 11.466, -6.929], [0.033, 4.874, -6.906], [-2.357, 9.824, -6.98], [-6.944, 9.726, -7.047], [-2.307, 3.28, -6.98], [-2.32, 8.201, -4.639], [-6.959, 8.201, -4.639], [-2.32, 1.64, -4.639], [-4.639, 6.561, -4.639], [-9.278, 6.561, -4.639], [0.0, 6.561, -4.639], [-4.639, 4.92, -2.32], [-4.639, 11.481, -2.32], [0.0, 4.92, -2.32], [-2.32, 9.841, -2.32], [-6.959, 9.841, -2.32], [-2.32, 3.28, -2.32], [-2.32, 8.201, 0.0], [-6.959, 8.201, 0.0], [-2.32, 1.64, 0.0], [-4.639, 6.561, 0.0], [-9.278, 6.561, 0.0], [0.0, 6.561, 0.0], [-4.639, 4.92, 2.32], [-4.639, 11.481, 2.32], [0.0, 4.92, 2.32], [-2.32, 9.841, 2.32], [-6.959, 9.841, 2.32], [-2.32, 3.28, 2.32], [-2.32, 8.201, 4.639], [-6.959, 8.201, 4.639], [-2.32, 1.64, 4.639], [-4.639, 6.561, 4.639], [-9.278, 6.561, 4.639], [0.0, 6.561, 4.639], [-4.6, 4.945, 6.961], [-4.654, 11.489, 6.92], [0.004, 4.793, 6.842], [-2.293, 9.942, 6.865], [-6.925, 9.747, 7.037], [-2.353, 3.169, 7.078], [0.076, 0.182, 9.084], [0.161, 6.562, 8.996], [-2.282, 8.097, 9.036], [-4.787, 6.618, 9.28], [-6.953, 8.4, 9.543], [-2.299, 1.669, 9.531], [-4.266, 11.213, 11.162], [-0.315, 4.701, 11.183], [-4.626, 4.539, 11.287], [-2.184, 9.529, 11.273], [1.431, 2.804, 12.542], [1.463, 8.614, 12.551], [-7.893, 6.638, 12.734], [-3.242, 7.576, 12.752], [1.459, 5.852, 12.781], [-5.726, 10.748, 13.584], [-5.74, 7.961, 13.734], [-5.771, 5.156, 13.755], [-1.106, 8.829, 13.81], [-1.252, 6.027, 13.777], [-1.126, 3.202, 13.841], [3.556, 7.016, 13.832], [-3.66, 3.499, 15.012], [0.987, 4.396, 15.032], [-3.633, 9.143, 15.012], [-3.682, 11.891, 15.069], [0.91, 7.229, 15.052], [0.993, 1.612, 15.106], [-3.695, 6.289, 15.091], [-6.163, 9.441, 16.202], [3.072, 5.654, 16.244], [-1.564, 1.877, 16.256], [-1.556, 7.522, 16.254], [-1.548, 4.702, 16.216], [-1.545, 10.34, 16.261], [-6.209, 6.603, 16.263], [-4.096, 10.578, 17.513], [-8.735, 6.826, 17.521], [0.559, 3.071, 17.508], [0.551, 8.721, 17.506], [0.538, 5.908, 17.502], [-4.08, 4.947, 17.508], [-4.079, 7.774, 17.495], [-6.624, 5.231, 18.742], [-6.608, 8.069, 18.691], [2.659, 4.324, 18.73], [-1.959, 3.352, 18.715], [2.662, 7.125, 18.718], [-1.971, 6.169, 18.732], [-1.963, 8.985, 18.712], [-4.522, 6.468, 19.961], [-4.522, 9.237, 19.979], [-4.503, 12.072, 19.973], [0.137, 4.552, 19.994], [0.124, 1.745, 19.994], [0.138, 7.388, 19.981], [-4.508, 3.617, 19.958], [-2.396, 7.632, 21.18], [-2.404, 10.427, 21.189], [-7.048, 6.731, 21.236], [2.251, 5.812, 21.193], [-7.055, 9.542, 21.196], [-2.392, 2.027, 21.212], [-2.404, 4.812, 21.193]]}}, {"contact_face": "(311)", "contact_strains_percent": [4.5, -5.5], "area_angstrom2": 91.3, "formula": "Al75Cd27Te33", "electron_barrier_eV": 0.12, "hole_barrier_eV": 1.12, "interface_energy_J_per_m2": 0.8, "rough_electron_barriers_at_the_semiconductors_upper_and_lower_faces_from_the_field_in_its_middle_eV": [0.2, 0.04], "k_mesh": [4, 2, 1], "largest_force_eV_per_angstrom": 0.059, "relaxation_settled": true, "thickest_mixed_layer_angstrom": 0.0, "contact_atoms": 75, "contact_atoms_over_3.6_angstrom_from_the_semiconductors": 56, "structure_from_the_learned_potential": {"lattice_angstrom": [[4.639, 6.561, 0.0], [-9.278, 6.561, 0.0], [-0.919, 1.21, 37.417]], "species": ["Al", "Al", "Al", "Al", "Al", "Al", "Al", "Al", "Al", "Al", "Al", "Al", "Al", "Al", "Al", "Al", "Al", "Al", "Al", "Al", "Al", "Te", "Te", "Te", "Te", "Te", "Te", "Cd", "Cd", "Cd", "Te", "Te", "Te", "Cd", "Cd", "Cd", "Te", "Te", "Te", "Cd", "Cd", "Cd", "Te", "Te", "Te", "Cd", "Cd", "Cd", "Te", "Te", "Te", "Cd", "Cd", "Cd", "Te", "Te", "Te", "Cd", "Cd", "Cd", "Te", "Te", "Te", "Cd", "Cd", "Cd", "Te", "Te", "Te", "Cd", "Cd", "Cd", "Cd", "Cd", "Cd", "Te", "Te", "Te", "Te", "Te", "Te", "Al", "Al", "Al", "Al", "Al", "Al", "Al", "Al", "Al", "Al", "Al", "Al", "Al", "Al", "Al", "Al", "Al", "Al", "Al", "Al", "Al", "Al", "Al", "Al", "Al", "Al", "Al", "Al", "Al", "Al", "Al", "Al", "Al", "Al", "Al", "Al", "Al", "Al", "Al", "Al", "Al", "Al", "Al", "Al", "Al", "Al", "Al", "Al", "Al", "Al", "Al", "Al", "Al", "Al"], "cartesian_positions_angstrom": [[-7.185, 7.087, -15.349], [-4.524, 7.968, -15.317], [-1.941, 8.874, -15.276], [1.355, 5.205, -15.232], [-3.904, 3.325, -15.23], [-1.281, 4.242, -15.155], [4.074, 6.102, -15.136], [-6.744, 9.499, -14.148], [-6.17, 4.796, -14.108], [-4.104, 10.331, -14.0], [-0.797, 6.443, -13.66], [-0.181, 1.968, -13.897], [1.788, 7.664, -13.821], [-3.445, 5.664, -13.887], [-5.626, 7.239, -12.94], [-0.448, 9.038, -12.949], [-8.205, 6.218, -12.853], [2.536, 5.27, -12.788], [-3.007, 8.118, -12.772], [-1.786, 2.796, -11.79], [1.602, 2.108, -11.832], [-3.957, 4.455, -11.388], [-4.806, 11.201, -11.047], [0.1, 4.871, -11.403], [-2.345, 8.329, -9.615], [-2.211, 1.664, -9.305], [-6.963, 8.166, -9.257], [-4.515, 6.571, -9.246], [-0.055, 6.739, -9.226], [0.013, -0.018, -8.938], [-4.677, 4.89, -6.98], [-4.606, 11.33, -6.807], [-0.011, 4.983, -6.988], [-2.291, 9.669, -7.071], [-7.02, 9.87, -6.919], [-2.315, 3.324, -6.933], [-2.32, 8.201, -4.639], [-6.959, 8.201, -4.639], [-2.32, 1.64, -4.639], [-4.639, 6.561, -4.639], [-9.278, 6.561, -4.639], [0.0, 6.561, -4.639], [-4.639, 4.92, -2.32], [-4.639, 11.481, -2.32], [0.0, 4.92, -2.32], [-2.32, 9.841, -2.32], [-6.959, 9.841, -2.32], [-2.32, 3.28, -2.32], [-2.32, 8.201, 0.0], [-6.959, 8.201, 0.0], [-2.32, 1.64, 0.0], [-4.639, 6.561, 0.0], [-9.278, 6.561, 0.0], [0.0, 6.561, 0.0], [-4.639, 4.92, 2.32], [-4.639, 11.481, 2.32], [0.0, 4.92, 2.32], [-2.32, 9.841, 2.32], [-6.959, 9.841, 2.32], [-2.32, 3.28, 2.32], [-2.32, 8.201, 4.639], [-6.959, 8.201, 4.639], [-2.32, 1.64, 4.639], [-4.639, 6.561, 4.639], [-9.278, 6.561, 4.639], [0.0, 6.561, 4.639], [-4.641, 4.835, 6.863], [-4.593, 11.434, 6.913], [-0.006, 4.921, 6.968], [-2.295, 9.697, 7.061], [-6.959, 9.88, 6.934], [-2.298, 3.242, 7.002], [-4.502, 6.738, 8.892], [-0.125, 0.131, 9.045], [0.02, 6.568, 9.283], [-6.951, 8.161, 9.253], [-2.264, 8.27, 9.532], [-2.368, 1.761, 9.513], [-4.869, 4.912, 11.13], [-5.0, 11.361, 11.211], [0.225, 4.369, 11.313], [-6.851, 9.284, 11.752], [-2.603, 11.552, 12.381], [-2.526, 1.865, 12.408], [-3.051, 6.661, 12.536], [-0.499, 7.736, 12.585], [-1.778, 4.378, 13.517], [3.521, 6.312, 13.454], [-4.426, 3.615, 13.57], [-5.056, 8.244, 13.605], [-7.759, 7.366, 13.598], [-2.456, 9.204, 13.722], [0.908, 5.57, 13.643], [-0.764, 2.146, 14.741], [1.885, 3.208, 14.786], [-4.746, 10.646, 14.874], [-1.419, 6.795, 14.925], [-4.104, 5.954, 14.944], [1.175, 7.889, 15.021], [-6.716, 5.053, 14.972], [2.353, 5.609, 16.06], [-3.62, 8.392, 16.106], [-0.303, 4.57, 16.007], [-6.282, 7.496, 16.013], [-2.963, 3.724, 16.128], [-8.932, 6.527, 16.042], [-0.973, 9.315, 16.107], [0.074, 7.006, 17.355], [-5.884, 9.869, 17.267], [-2.575, 6.117, 17.336], [0.756, 2.364, 17.271], [-5.229, 5.167, 17.352], [-1.881, 1.445, 17.316], [-3.247, 10.805, 17.313], [-2.111, 8.531, 18.525], [1.183, 4.778, 18.518], [-4.773, 7.586, 18.509], [-1.466, 3.848, 18.536], [-7.427, 6.651, 18.518], [0.521, 9.44, 18.599], [3.837, 5.731, 18.488], [-4.349, 10.003, 19.7], [-1.054, 6.25, 19.79], [-7.003, 9.072, 19.689], [-3.669, 5.279, 19.773], [-0.405, 1.564, 19.763], [-1.692, 10.926, 19.769], [1.604, 7.194, 19.797], [2.733, 4.926, 20.907], [-3.284, 7.698, 20.936], [0.021, 3.987, 20.982], [-5.906, 6.785, 20.937], [-2.624, 3.01, 21.089], [-3.924, 12.393, 20.952], [-0.661, 8.649, 21.073]]}, "structure_relaxed_in_r2scan": {"lattice_angstrom": [[4.639, 6.561, 0.0], [-9.278, 6.561, 0.0], [-0.92, 1.12, 37.517]], "species": ["Al", "Al", "Al", "Al", "Al", "Al", "Al", "Al", "Al", "Al", "Al", "Al", "Al", "Al", "Al", "Al", "Al", "Al", "Al", "Al", "Al", "Te", "Te", "Te", "Te", "Te", "Te", "Cd", "Cd", "Cd", "Te", "Te", "Te", "Cd", "Cd", "Cd", "Te", "Te", "Te", "Cd", "Cd", "Cd", "Te", "Te", "Te", "Cd", "Cd", "Cd", "Te", "Te", "Te", "Cd", "Cd", "Cd", "Te", "Te", "Te", "Cd", "Cd", "Cd", "Te", "Te", "Te", "Cd", "Cd", "Cd", "Te", "Te", "Te", "Cd", "Cd", "Cd", "Cd", "Cd", "Cd", "Te", "Te", "Te", "Te", "Te", "Te", "Al", "Al", "Al", "Al", "Al", "Al", "Al", "Al", "Al", "Al", "Al", "Al", "Al", "Al", "Al", "Al", "Al", "Al", "Al", "Al", "Al", "Al", "Al", "Al", "Al", "Al", "Al", "Al", "Al", "Al", "Al", "Al", "Al", "Al", "Al", "Al", "Al", "Al", "Al", "Al", "Al", "Al", "Al", "Al", "Al", "Al", "Al", "Al", "Al", "Al", "Al", "Al", "Al", "Al"], "cartesian_positions_angstrom": [[-7.213, 7.097, -15.355], [-4.534, 7.96, -15.355], [-1.932, 8.9, -15.298], [1.327, 5.234, -15.218], [-3.9, 3.329, -15.245], [-1.296, 4.217, -15.132], [4.044, 6.118, -15.168], [-6.74, 9.496, -14.172], [-6.173, 4.797, -14.116], [-4.09, 10.324, -14.086], [-0.83, 6.478, -13.739], [-0.166, 1.952, -13.897], [1.775, 7.684, -13.842], [-3.487, 5.651, -13.868], [-5.64, 7.236, -12.961], [-0.436, 9.059, -12.948], [-8.226, 6.173, -12.88], [2.521, 5.25, -12.765], [-2.994, 8.125, -12.844], [-1.772, 2.78, -11.793], [1.619, 2.088, -11.846], [-3.934, 4.428, -11.365], [-4.826, 11.214, -11.026], [0.091, 4.892, -11.422], [-2.322, 8.337, -9.54], [-2.204, 1.662, -9.288], [-6.943, 8.116, -9.271], [-4.468, 6.557, -9.239], [-0.045, 6.728, -9.228], [0.003, -0.023, -8.927], [-4.665, 4.896, -6.954], [-4.612, 11.329, -6.785], [0.001, 4.977, -6.975], [-2.283, 9.689, -7.062], [-7.016, 9.85, -6.961], [-2.309, 3.324, -6.953], [-2.32, 8.201, -4.639], [-6.959, 8.201, -4.639], [-2.32, 1.64, -4.639], [-4.639, 6.561, -4.639], [-9.278, 6.561, -4.639], [0.0, 6.561, -4.639], [-4.639, 4.92, -2.32], [-4.639, 11.481, -2.32], [0.0, 4.92, -2.32], [-2.32, 9.841, -2.32], [-6.959, 9.841, -2.32], [-2.32, 3.28, -2.32], [-2.32, 8.201, 0.0], [-6.959, 8.201, 0.0], [-2.32, 1.64, 0.0], [-4.639, 6.561, 0.0], [-9.278, 6.561, 0.0], [0.0, 6.561, 0.0], [-4.639, 4.92, 2.32], [-4.639, 11.481, 2.32], [0.0, 4.92, 2.32], [-2.32, 9.841, 2.32], [-6.959, 9.841, 2.32], [-2.32, 3.28, 2.32], [-2.32, 8.201, 4.639], [-6.959, 8.201, 4.639], [-2.32, 1.64, 4.639], [-4.639, 6.561, 4.639], [-9.278, 6.561, 4.639], [0.0, 6.561, 4.639], [-4.637, 4.856, 6.854], [-4.601, 11.454, 6.905], [-0.011, 4.927, 6.944], [-2.298, 9.732, 7.052], [-6.964, 9.891, 6.944], [-2.303, 3.247, 7.011], [-4.508, 6.788, 8.874], [-0.112, 0.158, 9.054], [0.037, 6.566, 9.269], [-6.948, 8.207, 9.262], [-2.24, 8.285, 9.472], [-2.369, 1.767, 9.476], [-4.874, 4.963, 11.101], [-4.996, 11.373, 11.204], [0.215, 4.384, 11.274], [-6.873, 9.318, 11.793], [-2.597, 11.6, 12.354], [-2.536, 1.886, 12.431], [-3.1, 6.67, 12.532], [-0.537, 7.768, 12.506], [-1.794, 4.399, 13.497], [3.512, 6.323, 13.447], [-4.454, 3.625, 13.534], [-5.064, 8.24, 13.617], [-7.757, 7.371, 13.61], [-2.457, 9.208, 13.695], [0.877, 5.641, 13.569], [-0.751, 2.168, 14.717], [1.895, 3.241, 14.736], [-4.733, 10.64, 14.857], [-1.415, 6.845, 14.908], [-4.1, 5.966, 14.943], [1.19, 7.918, 15.01], [-6.716, 5.047, 14.953], [2.343, 5.61, 16.02], [-3.605, 8.384, 16.105], [-0.296, 4.586, 15.947], [-6.298, 7.512, 16.006], [-2.954, 3.718, 16.121], [-8.948, 6.521, 16.017], [-0.974, 9.318, 16.127], [0.065, 6.996, 17.347], [-5.902, 9.873, 17.296], [-2.579, 6.088, 17.333], [0.737, 2.37, 17.263], [-5.218, 5.156, 17.372], [-1.894, 1.416, 17.334], [-3.241, 10.786, 17.339], [-2.11, 8.504, 18.558], [1.183, 4.766, 18.533], [-4.775, 7.559, 18.539], [-1.469, 3.819, 18.554], [-7.435, 6.643, 18.533], [0.54, 9.405, 18.638], [3.828, 5.707, 18.521], [-4.348, 9.954, 19.762], [-1.044, 6.211, 19.806], [-7.009, 9.029, 19.764], [-3.652, 5.248, 19.816], [-0.403, 1.541, 19.802], [-1.691, 10.885, 19.818], [1.612, 7.152, 19.85], [2.746, 4.864, 20.962], [-3.28, 7.637, 21.017], [0.039, 3.955, 21.033], [-5.893, 6.713, 21.001], [-2.611, 2.953, 21.166], [-3.913, 12.343, 20.997], [-0.651, 8.595, 21.126]]}}], "notes_on_the_results": {"notes": ["in cells 1, 2, 3 and 4 the two interfaces together are rich in the semiconductor's anions, as the search could choose among a face's endings and add atoms; a real contact with fewer to draw on could have another barrier", "the chemical potentials given are in the middle of the range that the two crystals allow; the search could add or remove atoms at those, as if from a reservoir, and the interface energy includes what that gained; had the two crystals been their only source, with pure elements left over, the same cells would give about 1.1 J/m², or less if those elements reacted in turn", "at electron barriers under 0.12 eV the Fermi level is inside r²SCAN's own conduction band, whose electrons may hold the barrier up", "the calculated gap is 0.2 to 0.4 eV narrower than the measured one"]}, "run_times": ["structure search with the learned potential PET-MAD, 8 runs (96 to 144 atoms): 605 to 785 s each on 16 vCPUs (AMD EPYC).", "r²SCAN relaxation in our DFT code, 4 runs (129 to 141 atoms): 120 to 473 s each on 16 vCPUs (AMD EPYC, Intel Xeon).", "r²SCAN single point in our DFT code (129 atoms): 363 s on 16 vCPUs (AMD EPYC).", "r²SCAN single point in our DFT code, 3 runs (135 to 141 atoms): 101 to 166 s each on 16 vCPUs (AMD EPYC, Intel Xeon)."]}